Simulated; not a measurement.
{"formula": "La2Y3ScTe6", "space_group": "C2/m", "property": "electric field gradients and quadrupole couplings", "method": {"name": "r²SCAN+rVV10", "program": "dft", "known_error": "In our tests on 74 crystals, 83 quadrupole couplings of various elements lay typically 10% from the measured ones, and within 25% four times in five, though small ones can be far off."}, "notes": ["Spin–orbit coupling is left out, which can move the gradients at and beside Te. In our tests it moved some heavy elements' by next to nothing, and Bi's in Bi₂Se₃ by over half."], "caution": "Some of these results are doubtful; see the notes after them.", "values": {"sites": null}, "structure": {"cell": {"a": 19.134, "b": 4.374, "c": 8.812, "beta": 103.27}, "sites": [["La", "4i", 0.3327, 0, 0.1656], ["Y", "2a", 0, 0, 0], ["Y", "4i", 0.3263, 0, 0.6635], ["Sc", "2c", 0, 0, 0.5], ["Te", "4i", 0.16, 0, 0.5685], ["Te", "4i", 0.162, 0, 0.0933], ["Te", "4i", 0.494, 0, 0.7373]], "relaxed_in": "r²SCAN+rVV10", "starting_structure": "a calculated one from the Alexandria database"}, "ground_state": {"method": "r²SCAN+rVV10", "program": "dft", "energy_above_hull_meV_per_atom": 46, "magnetic_order": "none"}, "notes_on_the_results": {"notes": ["The gradients are for atoms at rest. Vzz is the tensor's principal value of largest size, in 10²¹ V/m², and η its asymmetry. C_Q is the size of eQVzz/h, for ⁴⁵Sc, which has spin 7/2 and Q = −220 mb (Stone, IAEA, INDC(NDS)-0833, 2021). A site's number counts its element's sites in the structure's order. None is given as a value, since a gradient at Sc didn't settle.", "The gradient at Sc didn't settle, since its Vzz of about −0.38 changes by 0.13 on a coarser mesh of k-points.", "Vzz at other sites: La +0.66, Y1 −3.95, Y2 +2.06, Te1 +5.88, Te2 +1.62 (with η = 0.98, so of unsure sign), Te3 −6.00.", "At another element's site that isn't called unsure, a coarser mesh of k-points may change the gradient by up to a quarter, or by 0.04 × 10²¹ V/m² where it is small."]}, "run_times": {"this_property": ["r²SCAN+rVV10 single point with electric field gradients, 2 runs (12 atoms): 23 s (288 k-points) and 32 s (648 k-points) on 16 vCPUs (AMD EPYC)."]}}